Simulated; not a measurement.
{"formula": "Gd2Pd2In", "space_group": "P4/mbm", "property": "altermagnetism and spin splitting", "method": {"name": "r²SCAN", "program": "dft", "known_error": "Its classing of a given order agreed with a second analysis for all 137 antiferromagnets in our tests, so it is as sure as the calculated order and structure."}, "notes": ["In the calculated order, spins are opposed in all of the Gd–Gd pairs at 3.77 Å and in none at 3.82 Å. The real crystal's pattern can be another.", "The remaining notes are on the crystal's structure and ground state.", "r²SCAN can choose the wrong magnetic order in a metal."], "caution": "The crystal's structure or ground state is in some doubt; see the notes after the results.", "values": {"is_altermagnet": false, "largest_spin_moment_within_a_sphere_μB": 7.07, "best_other_order_less_best_altermagnet_meV_per_magnetic_atom": -8.9}, "structure": {"cell": {"a": 7.72, "c": 3.767}, "sites": [["Gd", "4g", 0.1751, 0.6751, 0], ["Pd", "4h", 0.3722, 0.8722, 0.5], ["In", "2b", 0, 0, 0.5]], "relaxed_in": "r²SCAN", "starting_structure": "a calculated one from the Materials Project"}, "ground_state": {"method": "r²SCAN", "program": "dft", "energy_above_hull_meV_per_atom": 0, "magnetic_order": "antiferromagnetic"}, "notes_on_the_results": {"notes": ["It isn't an altermagnet, since a translation takes one spin's atoms to the other's, which makes the two spins' bands the same at every k-point. Of the orders that were searched, the best altermagnet lies 8.9 meV per Gd higher. That compares the best order of each sort on the structure and k-points of the search's rougher runs, and so leaves out what each gains by relaxing.", "The remaining notes are on the crystal's structure and ground state.", "Learned potentials relaxed some other structures of this formula and put them higher, and DFT didn't calculate them, so one may still be lower."]}}